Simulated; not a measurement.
{"formula": "GdInO3", "space_group": "P6_3cm", "property": "refractive index and optical absorption", "method": {"name": "r²SCAN by independent particles, moved to HSE06's gap, without excitons, local fields, phonons or spin–orbit coupling", "program": "dft", "known_error": "We have no test on magnets, and in our tests on 54 other crystals with direct gaps over 1.2 eV, it missed the refractive index measured below the gap by 3% on average."}, "notes": ["In a magnet one shift for all transitions is crude, and those within an ion's own shell, which colour many such crystals, are missing. r²SCAN misplaces the f levels of Gd, so the transitions from or to them are unreliable.", "Spin–orbit coupling, which is left out, may change the gap and this spectrum.", "The onsets share the error of HSE06's gap. In our tests on 31 oxides and halides of Zn, Cd, Ga, In, Ge, Sn or Sb, HSE06's gap was nearly always narrower than the measured one, by 0.55 eV on average.", "The remaining notes are on the crystal's structure and ground state.", "The gap of an oxide of Zn, Cd, In or tetravalent Sn in r²SCAN is often half the real one.", "r²SCAN can choose the wrong magnetic order, or give one to a crystal that really has none."], "caution": "The crystal's structure or ground state is in some doubt; see the notes after the results.", "values": {"refractive_index_at_long_wavelengths": 1.98, "electronic_permittivity": 3.91, "refractive_index_at_589_nm": 2.02, "refractive_index_at_589_nm_by_polarisation": {"across c": 2.02, "along c": 2.03}, "birefringence_at_long_wavelengths": 0.006, "birefringence_at_589_nm": 0.01, "abbe_number": 29, "onset_of_direct_absorption_at_1_per_μm_eV": 3.81, "onset_above_band_gap_eV": 0.37, "onset_of_direct_absorption_at_10_per_μm_eV": 4.57, "direct_absorption_at_589_nm_per_μm": 0, "efficiency_of_an_ideal_solar_cell_0.5_μm_thick_by_direct_absorption_percent": 0.3}, "structure": {"cell": {"a": 6.358, "c": 12.344}, "sites": [["Gd", "2a", 0, 0, 0], ["Gd", "4b", "1/3", "2/3", 0.0364], ["In", "6c", 0.3336, 0, 0.2709], ["O", "2a", 0, 0, 0.3], ["O", "4b", "1/3", "2/3", 0.2453], ["O", "6c", 0.3065, 0, 0.1011], ["O", "6c", 0.3609, 0, 0.4392]], "relaxed_in": "r²SCAN", "starting_structure": "a measured one from the Crystallography Open Database"}, "ground_state": {"method": "r²SCAN", "program": "dft", "energy_above_hull_meV_per_atom": 0, "magnetic_order": "ferrimagnetic", "kind_of_order_is_decided_in_this_method": false}, "notes_on_the_results": {"notes": ["Every transition is moved up by 1.12 eV, which makes the least direct gap 3.67 eV, as in HSE06. The band gap in HSE06 is 3.44 eV, and without phonons nothing is absorbed between the two.", "The transition across r²SCAN's least direct gap, at Γ, is forbidden or nearly so: its Kane energy 2|p|²/m is under 0.01 eV. The first transition at that point whose mean Kane energy is 1 eV or more lies 0.07 eV higher.", "Some polarisation reaches 1 per μm at 3.78 eV, and at 3.98 eV all of them do, a spread of 0.21 eV. By axis, it is first reached at 3.78 eV across c and 3.98 eV along c.", "The remaining notes are on the crystal's structure and ground state.", "Learned potentials relaxed some other structures of this formula and put them higher, and DFT didn't calculate them, so one may still be lower.", "The magnetic order is undecided, since the lowest states are too close to rank with confidence.", "The gap depends on the order: in r²SCAN and on the same k-points, another state, with opposed spins and no net moment, has a gap that is 0.11 eV wider."]}, "run_times": {"this_property": ["HSE06 single point (30 atoms, 32 k-points, spin-polarised): 5.1 min on 16 vCPUs (Intel Xeon).", "r²SCAN single point with independent-particle optics, 2 runs (30 atoms, 108 k-points, spin-polarised): 2.1 min (1 k-point for the optics, 120 empty bands) and 41 min (164 empty bands) on 16 vCPUs.", "Together these used 13 vCPU-hours."]}}